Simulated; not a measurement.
{"formula": "YCo3ZnB", "space_group": "P6/mmm", "property": "magnetic ground state among collinear orders", "method": {"name": "r²SCAN", "program": "dft", "known_error": "On metals of V to Ni other than oxides and halides in our tests, it told rightly whether a magnet has a net moment or is an antiferromagnet in 82 of 96, made strong magnets' net moments 14% too large on average, and gave moments to 13 of 22 that have no magnetic order. Its competing phases and elements may have used any of our builds. Put on one zero, their energies agreed within 0.13 meV per atom in nine of ten, but about one magnetic run in fifty ended in another state."}, "notes": ["The moments are spins alone, and a site's is that within a sphere whose radius is about 0.4 of its atom's shortest bond.", "A label such as Y1 counts that element's sites, in the structure's order.", "Moments that are too large can reverse the polarisation's sign, as they do in iron.", "r²SCAN puts the magnetic metals Cr, Fe and Co too low in energy beside many of their compounds, so one that has been made can seem unstable, most of all where that element is among its competing phases.", "In our tests r²SCAN made most magnetic metals' net moments too large, a few by over half. A weak moment can be several times too large, and even a large one may not be real."], "caution": "Some of these results are doubtful; see the notes after them.", "values": {"magnetic_order": "ferromagnetic", "kind_of_order_is_decided_in_this_method": false, "net_moment_μB_per_formula_unit": 2.2, "magnetisation_T": 0.34, "site_moments_μB": {"Y1": -0.19, "Y2": -0.21, "Co": 0.98, "Zn": -0.03, "B": -0.07}, "spin_polarisation_at_fermi_level_percent": -43, "list_of_orders": [{"order": "parallel spins", "energy_meV_per_magnetic_atom": 0}, {"order": "spins opposed in none of the Co–Co pairs at 2.54 Å, all at 2.79 Å and none at 4.03 Å", "energy_meV_per_magnetic_atom": 6.2}, {"order": "spins opposed in 2/3 of the Co–Co pairs at 2.54 Å, none at 2.79 Å and none at 4.03 Å", "energy_meV_per_magnetic_atom": 16.3}, {"order": "spins opposed in none of the Co–Co pairs at 2.54 Å, none at 2.79 Å and all at 4.03 Å", "energy_meV_per_magnetic_atom": 22}]}, "structure": {"cell": {"a": 5.078, "c": 6.832}, "sites": [["Y", "1a", 0, 0, 0], ["Y", "1b", 0, 0, 0.5], ["Co", "6i", 0.5, 0, 0.2952], ["Zn", "2c", "1/3", "2/3", 0], ["B", "2d", "1/3", "2/3", 0.5]], "relaxed_in": "r²SCAN", "starting_structure": "a calculated one, made by putting other elements into a structure from the Materials Project or the Crystallography Open Database and relaxing it with the learned potential PET-OMat"}, "ground_state": {"method": "r²SCAN", "program": "dft", "energy_above_hull_meV_per_atom": 48}, "notes_on_the_results": {"notes": ["By their coarse meshes of k-points, the list's energies can be several meV off.", "The polarisation is averaged over about 0.1 eV, and is negative since it favours the minority spin.", "The magnetic order is undecided, since the lowest states are too close to rank with confidence. One of them has a net moment of 1.0 μB per formula unit, and the values are for another.", "This is the lowest state found from 11 collinear starts. The list's distances and energies, per Co, are from rougher runs with fewer k-points, on the structure relaxed from parallel spins. With the two compared states relaxed and with the full k-points, the best other state (spins opposed in 2/3 of the pairs at 2.54 Å, none at 2.79 Å and none at 4.03 Å) lies 3.8 meV per Co higher. The list leaves out further states, from +25 up.", "The best other state, which lay at +16.3 meV per Co in the rougher runs, has relaxed into a structure that differs from the ground state's by a strain of up to 1.8%. A start with parallel spins that is relaxed from there reaches no clearly lower form."]}}